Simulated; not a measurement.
{"formula": "LiAgCo2F8", "space_group": "Cmmm", "property": "band gap", "method": {"name": "HSE06, without phonons or spin–orbit coupling", "program": "dft", "known_error": "In our tests on 44 magnetic insulators of 3d metals, HSE06 missed the measured gap, mostly an edge of absorption, by 0.7 eV on average, and was usually too wide."}, "notes": ["Whether the gap is direct is judged in the zone of the magnetic cell, which is twice as large as the crystal's primitive cell and folds its bands.", "HSE06 can hold up moments and open a false gap in a compound that is really a metal, as many with one d electron or a mixed valence are.", "The remaining notes are on the crystal's structure and ground state.", "r²SCAN+U can choose the wrong magnetic order, or give one to a crystal that really has none."], "structure": {"cell": {"a": 6.576, "b": 7.091, "c": 6.249}, "sites": [["Li", "2a", 0, 0, 0], ["Ag", "2d", 0, 0, 0.5], ["Co", "4l", 0, 0.5, 0.2422], ["F", "4i", 0, 0.3161, 0], ["F", "4j", 0, 0.3303, 0.5], ["F", "8o", 0.2184, 0, 0.225]], "relaxed_in": "r²SCAN+U (U = 2.3 eV on Co)", "starting_structure": "a calculated one from the Alexandria database"}, "values": {"band_gap_eV": 0.9, "gap_type": "direct", "least_direct_gap_eV": 0.9, "sizes_of_the_largest_moments_within_atomic_spheres_μB": {"Co": 3.12, "F": 0.15, "Ag": 0.13}}, "ground_state": {"method": "r²SCAN+U", "program": "dft", "energy_above_hull_meV_per_atom": 33, "band_gap_eV": 0.11, "magnetic_order": "antiferromagnetic"}, "run_times": {"this_property": ["HSE06 single point with band energies, 3 runs (24 atoms, 36 k-points, spin-polarised): from 62 s (bands at 5 k-points) to 1.7 min (bands at 9 k-points) on 16 vCPUs (Intel Xeon), summing to 4.3 min.", "PBEsol+U single point, 2 runs (24 atoms, 8 k-points, spin-polarised): 7 to 8 s each on 4 vCPUs.", "PBEsol+U search for the lowest filling of the orbitals (24 atoms, 8 k-points, spin-polarised, light settings): 31 s on 4 vCPUs (AMD EPYC).", "Together these used 72 vCPU-minutes."]}}